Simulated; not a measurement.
{"formula": "MnN", "space_group": "P-1", "property": "orbital make-up of the electronic states", "method": {"name": "r²SCAN, with Löwdin's projections of the states", "program": "our DFT code", "known_error": "In our tests on 61 crystals, our DFT code and VASP agreed within 0.05 eV on a centre and 1 point on a share nine times in ten, but another choice of orbitals often changes a share by 10 to 60% of itself, and typically moves a centre by 0.1 eV, or by 0.3 for an early metal's d and 0.7 for a metal's p."}, "notes": ["Our DFT code projects the states on free atoms' orbitals, made orthogonal by Löwdin's method, and our own script averages over energy, so counts and shares are approximate.", "A shell's centre is the mean energy of the middle 80% of its filled states, over all its element's atoms, and its marks are the means around their 10% and 90% points. Its count includes its share of the bonds, so a formally empty shell has one too.", "What a shell has below the lowest energy that is counted, as in the 2s bands of N, O and F, is left out, so its count can be short.", "Energies are from the valence-band top, and states are counted down to −12 eV. A shell may have gaps between its marks, so its centre is a mean and needn't be a level. Weight in a distant band can pull a mark far out, and the centre too.", "The shares of the highest filled and the lowest empty state are means over any states that are degenerate with them. Those within 0.3 eV can differ, since a flatter band nearby can outweigh that state.", "The rest of the states lies in shells that aren't named, such as most elements' outer s, or in no orbital, as between the atoms. Most metals' empty p shells aren't projected on, so their neighbours' counts and shares take in part of that weight.", "The remaining notes are on the crystal's structure and ground state.", "r²SCAN can choose the wrong magnetic order, or give one to a crystal that really has none."], "caution": "The crystal's structure or ground state is in some doubt; see the notes after the results.", "values": {"filled_shells": {"Mn 3d": {"electrons_per_atom": 5.2, "centre_eV": -3.24, "lower_mark_eV": -5.8, "upper_mark_eV": -0.9}, "N 2p": {"electrons_per_atom": 4.4, "centre_eV": -4.27, "lower_mark_eV": -6.5, "upper_mark_eV": -1.1}}, "shares_within_0.3_eV_of_the_valence_band_top_percent": {"Mn 3d": 53, "N 2p": 41, "the rest": 6}, "shares_within_0.3_eV_of_the_conduction_band_bottom_percent": {"Mn 3d": 70, "N 2p": 23, "the rest": 7}, "shares_of_the_highest_filled_state_percent": {"Mn 3d": 53, "N 2p": 42, "the rest": 5}, "shares_of_the_lowest_empty_state_percent": {"Mn 3d": 73, "N 2p": 22, "the rest": 6}}, "structure": {"cell": {"a": 3.914, "b": 5.124, "c": 5.234, "alpha": 85.98, "beta": 68.38, "gamma": 68.37}, "sites": [["Mn", "2i", 0.1248, 0.2082, 0.044], ["Mn", "2i", 0.3137, 0.5757, 0.3141], ["N", "2i", 0.1818, 0.4438, 0.691], ["N", "2i", 0.3627, 0.7981, 0.9773]], "relaxed_in": "r²SCAN", "starting_structure": "a calculated one from the Alexandria database"}, "ground_state": {"method": "r²SCAN", "program": "our DFT code", "energy_above_hull_meV_per_atom": 68, "magnetic_order": "antiferromagnetic"}, "notes_on_the_results": {"notes": ["The remaining notes are on the crystal's structure and ground state.", "The crystal's relaxation began in space group I4/m with 8 atoms in the primitive cell, and didn't keep that symmetry.", "The crystal lies 68 meV per atom above another structure of this formula, one from the Materials Project in space group Fm-3m.", "Without a U, the gap in r²SCAN of a compound with moments on an open d shell can be several times too narrow."]}, "run_times": {"this_property": ["Our DFT code, r²SCAN single point with density of states (16 atoms, 180 k-points, 1,152-point k-mesh for the density of states, spin-polarised): 77 s on 16 vCPUs (AMD EPYC)."]}}